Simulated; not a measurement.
{"material": "amorphous SiO₂/largely crystalline HfO₂ with an oxide layer of 75% Dy and 25% Tl", "family": "dipole layers between amorphous silica and largely crystalline hafnia", "design": {"dopant": "Tl", "codopant": "Dy", "share": 75}, "added_cations_1e14_per_cm2": {"Dy": 5.44, "Tl": 1.81}, "method": "Learned potentials made this structure. NEP89 quenched the two films, and PET-MAD relaxed them, and then, with every mass set to 25 u, melted the middle of the stack at 5000 K, held it at 3200 K for 4.5 ps, cooled it to 1400 K in 9 ps and then to 100 K, and relaxed it. r²SCAN in our DFT code at 500 eV (PAW, Γ point, dipole correction) then relaxed it for up to 12 steps, towards 0.12 eV/Å. Atoms tagged 0 stayed where the potentials put them, and those tagged 2 moved as one body. The undoped stacks' and crystalline oxides' values were calculated beforehand in our DFT code, with the same PAW files. A threshold shift is the vacuum step of a blank, which is the same stack with a layer of HfO₂, less this stack's. The learned potential is poor for open 4f shells, so it melted Y in place of Dy, and only the DFT relaxation tells the two apart. There Dy is trivalent, with its 4f electrons held in the core, so their levels are left out of the gap.", "check_against_measurements": "This method missed its check: for six elements, differences between mean shifts were 0.32 V off, where 0.25 was allowed and predicting no change gives 0.44. That supports a large change's direction, and not its size. The other quantities are unchecked. Measured with Dy alone, in other stacks: about −0.25 V from a 1 nm cap, of which an unknown share reached the interface (Van Elshocht et al., Journal of Vacuum Science and Technology B 27, 209, 2009). No measured shift was compared for Tl.", "limits": "There is no silicon channel, gate metal or fixed charge, and the layer was put at the interface by hand. The potentials have no explicit long-range electrostatics. PET-MAD's energies favour large dipoles more than r²SCAN's do, so it probably exaggerates differences between layers. The slab's free faces can set its gap. The melt's height is fixed by an assumed volume for each oxide, which the added thickness mostly repeats.", "note": "This is one small glass. Its step scatters from glass to glass by 0.6 to 1.2 V, depending on the layer, so only the mean of many is a prediction. A state's shares are as our DFT code divides it among the atoms, and another division would give other shares.", "caution": "Some of these results are doubtful; see the notes after them.", "zero_of_the_shifts": "The blank only adds HfO₂ to HfO₂, which should shift nothing, yet its vacuum step lies 0.26 ± 0.05 V from that of the stack with no layer, for an unknown cause. So the zero of these shifts is unsure by about that much, and those from the blank were mostly more negative than the measured ones.", "threshold_shift_of_all_cells_V": {"mean": -0.504, "standard_error": 0.078, "cells": 124, "mean_from_the_stack_with_no_layer": -0.222}, "r2SCAN": {"vacuum_step_hafnia_less_silica_eV": -0.892, "slab_gap_eV": 3.692, "highest_filled_state_shares": {"O": 0.67, "Si": 0.03, "Hf": 0.01, "Dy": 0.01, "Tl": 0.28}, "lowest_empty_state_shares": {"O": 0.41, "Si": 0.0, "Hf": 0.57, "Dy": 0.01, "Tl": 0.0}, "threshold_shift_V": -0.059, "largest_force_left_eV_per_angstrom": 0.253, "dopants": {"Dy": {"effective_coordination_number": 5.11, "oxygen_bond_angstrom": 2.247, "share_of_its_oxygens_on_Si": 0.46, "share_of_its_oxygens_on_Hf": 0.54}, "Tl": {"effective_coordination_number": 3.51, "oxygen_bond_angstrom": 2.748, "share_of_its_oxygens_on_Si": 0.71, "share_of_its_oxygens_on_Hf": 0.29}}, "Si_O_Si_bridges": 41, "oxygens_on_one_Si": 14, "O_O_bonds": 0}, "structure_from_the_learned_potentials": {"cell_angstrom": [10.5, 10.5, 29.0], "elements": "O O O O Si O O Si O O O Si O O Si O O Si O O O O O O O O O O Si O Si O Si O O Si O Si O O O O Si O Si O O Si O O Si Si Si O O Si O O O O O Si Si O Si Si O Si Si Si O O O O O O O O O O Hf Hf Hf Hf Hf O Hf O O Hf Hf O O O O O O O O Hf O O O Hf Hf O Hf O O Hf Hf O Hf O O Hf O O O O O O Hf O O Hf Hf Hf O O Hf Hf Hf O Hf O O O O O O O O O Dy O Dy O Tl Dy O O O Dy Tl Dy Dy O O O O O", "tags": "010000101011000010001100101101100111011101101010101010001111111000110110212121212221211122121222221122121221111222212111122112112111222211111221111111111111111111", "positions_angstrom": [[1.927, 1.31, 7.583], [3.814, 5.501, 10.102], [3.949, 4.829, 5.812], [0.362, 1.265, 5.462], [1.901, 1.433, 5.95], [4.692, 8.739, 5.328], [0.495, 3.684, 11.972], [2.369, 4.428, 5.942], [0.118, 1.028, 12.27], [0.579, 6.617, 7.386], [2.24, 5.69, 16.11], [1.829, 6.505, 19.366], [9.398, 4.539, 7.163], [5.057, 4.369, 8.012], [8.849, 8.543, 6.008], [2.846, 0.21, 5.436], [1.021, 9.088, 11.809], [0.757, 1.27, 8.699], [10.086, 7.746, 5.286], [2.122, 8.178, 5.807], [9.348, 9.441, 13.442], [8.813, 3.776, 10.542], [7.41, 8.107, 5.375], [7.438, 3.297, 8.388], [4.441, 2.727, 10.045], [5.612, 6.641, 6.621], [4.786, 7.894, 9.409], [2.223, 7.832, 9.852], [5.364, 5.053, 6.582], [3.297, 7.876, 14.564], [3.427, 2.74, 14.348], [6.166, 9.104, 7.446], [8.04, 3.655, 6.911], [2.094, 2.214, 13.568], [0.312, 4.998, 9.514], [8.666, 7.64, 9.122], [9.86, 1.13, 7.895], [0.267, 10.028, 12.963], [4.488, 1.507, 14.134], [0.61, 2.458, 9.733], [2.357, 2.89, 5.388], [7.608, 8.418, 10.01], [7.708, 4.482, 9.573], [6.804, 4.389, 6.1], [0.59, 2.416, 13.0], [1.598, 4.3, 7.397], [3.491, 0.443, 11.384], [5.981, 8.136, 6.138], [5.897, 1.365, 11.815], [1.528, 5.65, 5.187], [4.697, 1.174, 10.648], [9.491, 1.085, 6.308], [4.83, 4.274, 9.626], [8.904, 10.156, 5.856], [3.611, 9.394, 7.634], [0.962, 7.053, 5.868], [3.888, 4.102, 13.723], [10.138, 7.93, 9.827], [8.253, 5.987, 9.134], [0.929, 10.29, 9.453], [6.281, 4.635, 10.32], [5.873, 0.925, 13.432], [3.648, 7.158, 10.301], [8.875, 8.168, 7.582], [4.966, 9.235, 8.525], [0.256, 5.11, 7.901], [10.238, 2.586, 14.333], [10.438, 3.735, 10.463], [3.306, 9.262, 6.034], [0.956, 8.814, 10.172], [5.217, 0.123, 9.434], [8.444, 2.309, 6.088], [2.556, 6.624, 23.751], [9.329, 0.612, 16.036], [2.552, 1.375, 23.754], [7.172, 1.338, 14.314], [6.054, 9.064, 23.81], [1.287, 7.991, 19.718], [4.301, 1.414, 21.8], [0.848, 8.27, 16.904], [9.554, 5.253, 22.279], [4.304, 2.667, 23.384], [0.805, 7.916, 23.381], [2.048, 4.088, 17.307], [7.803, 7.917, 23.381], [0.887, 0.488, 18.078], [0.201, 9.16, 18.655], [9.562, 10.484, 19.978], [7.803, 1.417, 21.799], [0.804, 2.666, 23.382], [5.702, 2.736, 17.462], [2.554, 9.065, 23.813], [5.98, 7.786, 19.168], [0.806, 4.138, 21.993], [0.8, 1.416, 21.798], [2.554, 3.816, 23.811], [9.553, 6.621, 23.752], [7.801, 6.666, 21.797], [0.436, 3.098, 16.997], [0.711, 1.696, 19.663], [6.052, 6.623, 23.751], [9.554, 3.812, 23.805], [6.223, 6.278, 14.055], [2.556, 0.003, 22.285], [6.903, 5.88, 15.819], [6.054, 1.374, 23.754], [6.054, 5.253, 22.28], [2.558, 0.619, 20.196], [9.178, 5.408, 20.206], [7.807, 6.942, 19.699], [3.928, 2.067, 19.833], [7.804, 9.39, 21.994], [6.054, 0.003, 22.284], [9.554, 9.061, 23.805], [6.054, 3.815, 23.808], [7.758, 0.999, 19.413], [4.302, 6.664, 21.794], [3.11, 7.0, 18.401], [6.315, 5.319, 20.138], [6.243, 2.628, 19.646], [4.379, 3.972, 18.335], [4.304, 4.138, 21.994], [4.304, 7.915, 23.381], [5.686, 9.818, 13.571], [6.112, 0.019, 20.163], [7.804, 2.667, 23.382], [5.384, 9.638, 18.396], [7.93, 4.002, 19.489], [4.304, 9.388, 21.995], [4.052, 9.096, 17.079], [2.758, 7.674, 16.44], [4.794, 5.995, 18.845], [9.556, 0.003, 22.282], [0.808, 9.389, 21.995], [2.554, 5.252, 22.281], [7.803, 4.139, 21.992], [7.741, 2.567, 17.813], [3.016, 2.751, 15.958], [9.325, 2.549, 19.791], [9.101, 7.98, 18.625], [2.191, 2.973, 19.22], [9.554, 1.371, 23.754], [0.803, 6.664, 21.797], [6.328, 3.764, 15.931], [0.872, 1.162, 15.882], [3.847, 7.504, 11.871], [3.415, 9.528, 13.044], [1.398, 10.141, 14.14], [8.071, 7.224, 12.311], [8.497, 2.788, 15.613], [2.748, 5.469, 20.193], [0.86, 5.626, 18.394], [8.036, 7.624, 15.966], [9.762, 6.454, 16.891], [8.046, 0.304, 10.274], [4.192, 6.153, 13.601], [7.973, 9.75, 15.139], [4.534, 1.152, 18.165], [7.834, 5.571, 18.102], [8.763, 5.002, 15.634], [5.23, 6.241, 16.966], [7.057, 10.42, 17.736]]}, "structure_after_r2SCAN": {"cell_angstrom": [10.5, 10.5, 29.0], "elements": "O O O O Si O O Si O O O Si O O Si O O Si O O O O O O O O O O Si O Si O Si O O Si O Si O O O O Si O Si O O Si O O Si Si Si O O Si O O O O O Si Si O Si Si O Si Si Si O O O O O O O O O O Hf Hf Hf Hf Hf O Hf O O Hf Hf O O O O O O O O Hf O O O Hf Hf O Hf O O Hf Hf O Hf O O Hf O O O O O O Hf O O Hf Hf Hf O O Hf Hf Hf O Hf O O O O O O O O O Dy O Dy O Tl Dy O O O Dy Tl Dy Dy O O O O O", "tags": "010000101011000010001100101101100111011101101010101010001111111000110110212121212221211122121222221122121221111222212111122112112111222211111221111111111111111111", "positions_angstrom": [[1.927, 1.31, 7.583], [3.753, 5.509, 10.054], [3.949, 4.829, 5.812], [0.362, 1.265, 5.462], [1.901, 1.433, 5.95], [4.692, 8.739, 5.328], [0.482, 3.7, 11.936], [2.369, 4.428, 5.942], [0.167, 1.015, 12.114], [0.579, 6.617, 7.386], [1.936, 5.842, 15.704], [1.397, 6.737, 18.938], [9.398, 4.539, 7.163], [5.057, 4.369, 8.012], [8.849, 8.543, 6.008], [2.846, 0.21, 5.436], [0.964, 9.049, 11.736], [0.757, 1.27, 8.699], [10.086, 7.746, 5.286], [2.122, 8.178, 5.807], [9.218, 9.556, 13.301], [8.788, 3.793, 10.534], [7.41, 8.107, 5.375], [7.438, 3.297, 8.388], [4.334, 2.742, 9.937], [5.612, 6.641, 6.621], [4.755, 7.872, 9.36], [2.144, 7.812, 9.713], [5.364, 5.053, 6.582], [3.048, 7.907, 14.268], [3.322, 2.798, 14.13], [6.166, 9.104, 7.446], [8.04, 3.655, 6.911], [1.812, 2.273, 13.796], [0.296, 5.026, 9.513], [8.596, 7.644, 9.109], [9.86, 1.13, 7.895], [0.18, 10.018, 12.84], [4.27, 1.476, 13.932], [0.598, 2.486, 9.699], [2.357, 2.89, 5.388], [7.514, 8.442, 9.945], [7.662, 4.479, 9.571], [6.804, 4.389, 6.1], [0.437, 2.403, 12.919], [1.598, 4.3, 7.397], [3.35, 0.492, 11.217], [5.981, 8.136, 6.138], [5.776, 1.407, 11.682], [1.528, 5.65, 5.187], [4.587, 1.204, 10.527], [9.491, 1.085, 6.308], [4.778, 4.281, 9.606], [8.904, 10.156, 5.856], [3.611, 9.394, 7.634], [0.962, 7.053, 5.868], [3.662, 3.994, 13.186], [10.059, 7.919, 9.82], [8.18, 5.989, 9.131], [0.894, 10.275, 9.417], [6.229, 4.594, 10.322], [5.694, 0.948, 13.264], [3.566, 7.164, 10.196], [8.875, 8.168, 7.582], [4.966, 9.235, 8.525], [0.256, 5.11, 7.901], [9.867, 2.454, 14.085], [10.41, 3.751, 10.431], [3.306, 9.262, 6.034], [0.893, 8.789, 10.101], [5.199, 0.132, 9.388], [8.444, 2.309, 6.088], [2.202, 6.807, 23.31], [9.057, 0.589, 16.032], [2.198, 1.558, 23.313], [6.96, 1.391, 14.148], [5.7, 9.247, 23.369], [0.757, 8.188, 19.221], [3.947, 1.597, 21.359], [0.354, 8.426, 16.419], [9.201, 5.436, 21.839], [3.95, 2.85, 22.943], [0.451, 8.099, 22.94], [1.839, 4.318, 17.017], [7.449, 8.1, 22.94], [0.685, 0.575, 17.763], [-0.324, 9.363, 18.141], [9.144, 10.646, 19.517], [7.449, 1.6, 21.358], [0.45, 2.849, 22.941], [5.15, 3.045, 16.959], [2.201, 9.248, 23.372], [5.555, 7.963, 18.774], [0.452, 4.321, 21.552], [0.446, 1.599, 21.357], [2.201, 3.999, 23.37], [9.199, 6.804, 23.311], [7.447, 6.85, 21.356], [0.392, 3.153, 16.608], [0.406, 1.864, 19.25], [5.698, 6.806, 23.31], [9.2, 3.995, 23.364], [5.82, 6.316, 13.736], [2.203, 0.186, 21.844], [6.556, 5.949, 15.489], [5.7, 1.557, 23.313], [5.7, 5.436, 21.84], [2.261, 0.802, 19.786], [8.797, 5.569, 19.778], [7.409, 7.07, 19.254], [3.63, 2.269, 19.445], [7.45, 9.573, 21.553], [5.7, 0.186, 21.843], [9.201, 9.244, 23.364], [5.701, 3.998, 23.367], [7.359, 1.138, 18.896], [3.948, 6.847, 21.354], [2.679, 7.23, 17.963], [5.945, 5.506, 19.71], [5.858, 2.834, 19.286], [3.937, 4.177, 18.092], [3.95, 4.321, 21.553], [3.95, 8.098, 22.941], [5.553, 9.842, 13.41], [5.721, 0.207, 19.706], [7.451, 2.85, 22.941], [4.956, 9.81, 17.968], [7.549, 4.114, 19.089], [3.95, 9.571, 21.554], [3.582, 9.307, 16.656], [2.285, 7.892, 16.038], [4.345, 6.229, 18.595], [9.202, 0.186, 21.841], [0.454, 9.572, 21.554], [2.201, 5.436, 21.84], [7.45, 4.322, 21.552], [7.239, 2.643, 17.382], [3.294, 3.12, 15.76], [8.977, 2.698, 19.262], [8.633, 8.103, 18.13], [1.845, 3.182, 18.939], [9.2, 1.554, 23.313], [0.449, 6.847, 21.356], [6.037, 3.882, 15.434], [0.564, 1.143, 15.663], [3.708, 7.566, 11.745], [3.306, 9.56, 12.895], [1.284, 10.113, 14.041], [7.799, 7.193, 12.293], [8.147, 2.888, 15.329], [2.381, 5.743, 19.759], [0.511, 5.758, 17.981], [7.698, 7.666, 15.544], [9.401, 6.54, 16.493], [8.008, 0.302, 10.272], [3.792, 6.099, 13.383], [7.709, 9.81, 14.973], [4.237, 1.359, 17.738], [7.514, 5.649, 17.676], [8.445, 5.072, 15.237], [4.927, 6.227, 16.718], [6.671, 10.412, 17.278]]}, "notes_on_the_results": {"known_limit": "Where our DFT code holds a lanthanide's 4f shell in the core, it uses pslibrary's PAW files with an added f projector. That projector was set by agreement with VASP, so a repeat in VASP isn't wholly independent. "}, "run_times": ["melt and quench of 2 cells with the learned potential PET-MAD, 64 runs (162 atoms): 2,609 to 7,715 s each on 4 vCPUs (AMD EPYC, Intel Xeon).", "r²SCAN relaxation in our DFT code, 124 runs (162 atoms): 99 to 851 s each on 16 vCPUs (AMD EPYC, Intel Xeon).", "HSE06 single point in our DFT code, 4 runs (162 atoms): 441 to 795 s each on 16 vCPUs (AMD EPYC, Intel Xeon)."]}